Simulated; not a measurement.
{"formula": "CaV4O10", "space_group": "Pmm2", "property": "electronic permittivity and Born charges", "method": {"name": "HSE06 perturbation theory, with the ions held, on the structure from r²SCAN+U (U = 1 eV on V), in its magnetic order and averaged over that order's domains", "program": "dft", "known_error": "In our tests of HSE06 on 15 magnetic insulators, beside four in which it gave no value or didn't finish, the electronic permittivity was typically 6% from the measured one, and no crystal's mean error was much over 10%, except in two compounds of Eu, whose values were 20 and 51% too high."}, "notes": ["The indices and the reflectance, at normal incidence, hold well below the gap and above the vibrations, and the polarisability is by Clausius and Mossotti's relation. A single permittivity is a mean over directions, and the single index and the reflectance follow from the mean electronic permittivity. The principal indices are listed lowest first, and the birefringence is their spread.", "Tensors have x along a and y in the plane of a and b, and a Born tensor is that of the atom at its site's listed position, with a row for each direction of the field. An element's sites are numbered in the structure's order.", "The structure's stability wasn't tested in HSE06.", "The remaining notes are on the crystal's structure and ground state.", "r²SCAN+U can choose the wrong magnetic order, or give one to a crystal that really has none.", "A U can give moments to a compound with one d electron that really has none, as it does the metal SrVO₃, and VO₂, whose ions really pair.", "With a U, an order of the d orbitals can distort a crystal far more than it really does."], "caution": "Some of these results are doubtful; see the notes after them.", "values": {"electronic_permittivity": 4.03, "refractive_index": 2.01, "principal_refractive_indices": [1.854, 2.037, 2.12], "birefringence": 0.267, "reflectance_below_the_gap": 0.112, "electronic_polarisability_Å3_per_formula_unit": 23.3, "electronic_permittivity_tensor": [[4.15, 0, 0], [0, 4.5, 0], [0, 0, 3.44]], "born_charges_e": [{"site": "Ca", "mean": 2.69, "tensor": [[2.54, 0, 0], [0, 2.66, 0], [0, 0, 2.86]]}, {"site": "V1", "mean": 4.92, "tensor": [[5.79, 0, 0], [0, 6.05, 0.64], [0, 0.07, 2.91]]}, {"site": "V2", "mean": 3.88, "tensor": [[3.75, 0, 0], [0, 4.25, -0.55], [0, -0.07, 3.63]]}, {"site": "O1", "mean": -2.71, "tensor": [[-1.06, 0, 0], [0, -6.42, 0], [0, 0, -0.63]]}, {"site": "O2", "mean": -2.45, "tensor": [[-1.45, 0, 0], [0, -4.14, 0], [0, 0, -1.75]]}, {"site": "O3", "mean": -2.32, "tensor": [[-3.5, 0, 0], [0, -2.39, 0.4], [0, 0.11, -1.07]]}, {"site": "O4", "mean": -0.99, "tensor": [[-0.5, 0, 0], [0, -0.48, -0.26], [0, -0.13, -1.99]]}, {"site": "O5", "mean": -1.71, "tensor": [[-1.05, 0, 0], [0, -1.19, 0.68], [0, 0.4, -2.89]]}, {"site": "O6", "mean": -2.54, "tensor": [[-4.51, 0, 0], [0, -2.29, 0.73], [0, 0.46, -0.83]]}]}, "structure": {"cell": {"a": 3.578, "b": 11.288, "c": 4.811}, "sites": [["Ca", "1a", 0, 0, 0], ["V", "2g", 0, 0.3491, 0.2209], ["V", "2h", 0.5, 0.1553, 0.4619], ["O", "1b", 0, 0.5, 0.3258], ["O", "1c", 0.5, 0, 0.31], ["O", "2g", 0, 0.1768, 0.3202], ["O", "2g", 0, 0.35, 0.8939], ["O", "2h", 0.5, 0.1276, 0.798], ["O", "2h", 0.5, 0.3217, 0.3333]], "relaxed_in": "r²SCAN+U (U = 1 eV on V)", "starting_structure": "a calculated one from the Alexandria database"}, "ground_state": {"method": "r²SCAN+U", "program": "dft", "energy_above_hull_meV_per_atom": 39, "magnetic_order": "antiferromagnetic"}, "notes_on_the_results": {"notes": ["Where the gap without exact exchange is narrow or closed, as it is here, HSE06's electronic permittivity can be far off.", "The remaining notes are on the crystal's structure and ground state.", "The crystal's relaxation began in space group Amm2 with 15 atoms in the primitive cell, and didn't keep that symmetry.", "Learned potentials relaxed some other structures of this formula and put them higher, and DFT didn't calculate them, so one may still be lower."]}, "run_times": {"this_property": ["HSE06 single point (30 atoms, 18 k-points, spin-polarised): 20 min on 16 vCPUs (AMD EPYC).", "HSE06 DFPT permittivity and Born charges with their ground state (30 atoms, 18 k-points, further k-points of its own for the field's response, spin-polarised): 13 min on 32 vCPUs (AMD EPYC).", "Together these used 12 vCPU-hours."]}}